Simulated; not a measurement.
{"formula": "ZnInF5", "space_group": "C2/c", "property": "spin–orbit splittings at the band edges", "method": {"name": "r²SCAN with spin–orbit coupling", "program": "dft", "known_error": "In our tests on 11 semiconductors with no atom heavier than tellurium, r²SCAN's split-off energies were typically 5% under the measured ones (in Carrier and Wei, arXiv:cond-mat/0403409), while its gaps are usually too narrow, and its spin splittings have had only one test against measurement (Sakano et al., arXiv:1205.3005)."}, "notes": ["The bands, and so the gap, were made self-consistent with spin–orbit coupling, with no atom moved.", "The crystal has an inversion, which with time reversal keeps every level twofold, so no band's spins are split.", "Coordinates of k are in the reciprocal axes of the conventional cell.", "The remaining notes are on the crystal's structure and ground state.", "The gap of a halide in r²SCAN is typically 25 to 35% too narrow, by our tests."], "values": {"r²SCAN_gap_without_the_coupling_eV": 3.83, "r²SCAN_gap_with_the_coupling_eV": 3.83, "valence_top_at": "zone-boundary point k = (0.5, 0.5, 0)", "conduction_bottom_at": "Γ", "valence_spin_splitting_meV": 0, "valence_spin_splitting_coefficient_α_eV_Å": 0, "conduction_spin_splitting_meV": 0, "conduction_spin_splitting_coefficient_α_eV_Å": 0}, "structure": {"cell": {"a": 8.703, "b": 6.498, "c": 7.307, "beta": 114.04}, "sites": [["Zn", "4a", 0, 0, 0], ["In", "4e", 0, 0.4495, 0.25], ["F", "4e", 0, 0.1174, 0.25], ["F", "8f", 0.0166, 0.3145, 0.9617], ["F", "8f", 0.2463, 0.043, 0.6337]], "relaxed_in": "r²SCAN", "starting_structure": "a calculated one from the Alexandria database"}, "ground_state": {"method": "r²SCAN", "program": "dft", "energy_above_hull_meV_per_atom": 33, "magnetic_order": "none"}, "notes_on_the_results": {"notes": ["Without the coupling, neither edge is a threefold level that lies clear of the other bands, so no split-off energy is given."]}, "run_times": {"this_property": ["r²SCAN+SOC single point with band energies (14 atoms, 60 k-points, with a search for the band edges over many further k-points): 13 s on 16 vCPUs (AMD EPYC)."]}}